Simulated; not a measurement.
{"formula": "Ca4ZnO5", "space_group": "I4", "property": "large polarons", "method": {"name": "r²SCAN, by Fröhlich's model and Feynman's solution of it, from the band masses, the Born charges and the vibrations at Γ", "program": "dft", "known_error": "In our tests on six simple semiconductors and halides, the electrons' coupling lay within 20% of the value that follows from measurements in five (listed by Devreese, arXiv:cond-mat/0004497) and was half of it in CuCl (whose measured phonon we took from memory), and holes, edges of d or f bands and compounds of Pb, Bi or Po weren't tested."}, "notes": ["Masses are in electron masses, at the polar phonons' energy from each band edge, and α is the Fröhlich coupling. The model leaves out short-range forces, which can trap a carrier whatever its α.", "Here k is in the reciprocal vectors of the cell that is given.", "The remaining notes are on the crystal's structure and ground state.", "The gap in r²SCAN is typically 20 to 30% too narrow, by our tests."], "caution": "Some of these results are doubtful; see the notes after them.", "values": {"electron_frohlich_coupling": 2.22, "electron_polaron_binding_meV": 138, "electron_polaron_mass_m_e": 0.68, "hole_frohlich_coupling": null, "hole_polaron_binding_meV": null, "hole_polaron_mass_m_e": null, "mean_longitudinal_polar_phonon_meV": 60}, "structure": {"cell": {"a": 7.385, "c": 4.776}, "sites": [["Ca", "8c", 0.1011, 0.2965, 0], ["Zn", "2a", 0, 0, 0.4659], ["O", "2a", 0, 0, 0.0358], ["O", "8c", 0.0942, 0.2891, 0.5036]], "relaxed_in": "r²SCAN", "starting_structure": "a calculated one from the Alexandria database"}, "ground_state": {"method": "r²SCAN", "program": "dft", "energy_above_hull_meV_per_atom": 61, "magnetic_order": "none"}, "notes_on_the_results": {"notes": ["ε∞ is 3.77 and ε₀ is 21.8, and 1/ε∞ − 1/ε₀, as a mean over directions, is 0.218. The longitudinal polar modes that screen most lie between 43 and 72 meV.", "Electrons, at Γ: the conductivity mass is 0.44, and α uses ⟨√m⟩² = 0.44. Summed over the polar modes, α is 2.22, and with a mean phonon of 60 meV the length √(ħ/2mω) is 12.0 Å. The polaron is bound by 138 meV, and its mass is 0.68.", "Holes, at the zone-boundary point k = (0.5, 0, 0.5): the conductivity mass is 2.0, and α uses ⟨√m⟩² = 4.5. Summed over the polar modes, α is 7.24, and with a mean phonon of 59 meV the length √(ħ/2mω) is 3.8 Å. The polaron is bound by 503 meV, and its mass is 240. With the band's anisotropy, the coupling is taken to add to the polaron's mass as α = 10.07 would in a round band. By direction and band, the masses run from about 0.91 to 56 or more, so one mass stands for them only roughly. The polaron's binding and mass are unsure, since so strongly coupled a carrier may well trap itself and hop, which a large polaron's model doesn't describe. None of these numbers for the holes counts as a value, since in r²SCAN another valley at a point near k = (0.28, 0.16, 0), or a flat stretch of the band, lies within 0.05 eV of their edge, and the model leaves that out."]}, "run_times": {"this_property": ["r²SCAN DFPT Γ-point phonons, permittivity and Born charges with their ground state (10 atoms, 81 k-points, further k-points of its own for the field's response): 53 s on 4 vCPUs (Intel Xeon Platinum 8488C).", "r²SCAN single point with band energies, 4 runs (10 atoms, 81 k-points): from 8 s (bands at 3 k-points) to 19 s (bands at 49 k-points) on 4 vCPUs (AMD EPYC), summing to 50 s.", "r²SCAN single point with band energies (10 atoms, 81 k-points, bands at 189 k-points): 10 s on 16 vCPUs (AMD EPYC).", "Together these used 9.5 vCPU-minutes."]}}